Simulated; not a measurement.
{"formula": "C7H10N6O8", "space_group": "C2/c", "property": "effective masses", "method": {"name": "r²SCAN+rVV10 without spin–orbit coupling or phonons, as the bare bands' conductivity masses, averaged over each edge's carriers at 300 K", "program": "The DFT code and BoltzTraP2 26.3.1"}, "notes": ["A carrier's mass is the harmonic mean over directions.", "The distance to the next band is the least at one k-point, among the states within 0.1 eV of the edge.", "Values are capped at 50 mₑ. A heavier mass is only rough, and the interpolation's noise can make it far too light.", "Coordinates of k are in the reciprocal axes of the conventional cell.", "The remaining notes are on the crystal's structure and ground state.", "In a crystal of molecules, the gap in r²SCAN+rVV10 was typically 35 to 45% narrower than by G₀W₀ in our tests."], "structure": {"cell": {"a": 20.55, "b": 8.388, "c": 6.565, "beta": 107.25}, "sites": [["C", "4e", 0, 0.1609, 0.25], ["C", "8f", 0.0531, 0.4084, 0.3686], ["C", "8f", 0.1607, 0.0948, 0.0641], ["C", "8f", 0.2249, 0.1873, 0.1889], ["H", "8f", 0.0413, 0.0573, 0.8463], ["H", "8f", 0.0978, 0.1807, 0.4466], ["H", "8f", 0.1075, 0.3948, 0.9848], ["H", "8f", 0.1475, 0.425, 0.5853], ["H", "8f", 0.256, 0.3735, 0.354], ["O", "8f", 0.1061, 0.1701, 0.9987], ["O", "8f", 0.1694, 0.0515, 0.5361], ["O", "8f", 0.2117, 0.3151, 0.2829], ["O", "8f", 0.2185, 0.3582, 0.8075], ["N", "4e", 0, 0.0055, 0.25], ["N", "4e", 0, 0.4901, 0.25], ["N", "8f", 0.0535, 0.2441, 0.3732], ["N", "8f", 0.1071, 0.4834, 0.4857]], "relaxed_in": "r²SCAN+rVV10", "starting_structure": "a measured one from the Crystallography Open Database"}, "values": {"electron_mass_mₑ": 5.3, "electron_masses_by_direction_mₑ": {"along b": 3.3, "along c": 3.8, "normal to the bc plane": "over 50"}, "electron_density_of_states_mass_mₑ": 6.2, "effective_density_of_conduction_states_at_300_K_per_cm3": 3.9e+20, "conduction_bottom_at": "Γ", "distance_to_the_next_conduction_band_eV": 0.15, "hole_mass_mₑ": 7.0, "hole_masses_by_direction_mₑ": {"at 21° from [101]": 3.3, "along b": 9.7, "at 23° from c": 47}, "hole_density_of_states_mass_mₑ": 8.0, "effective_density_of_valence_states_at_300_K_per_cm3": 5.6e+20, "valence_top_at": "zone-boundary point k = (1, 0, 0)", "distance_to_the_next_valence_band_eV": 0.0}, "ground_state": {"method": "r²SCAN+rVV10", "program": "dft", "energy_above_hull_meV_per_atom": 73, "magnetic_order": "none"}, "notes_on_the_results": {"notes": ["The conduction band comes within 0.02 eV of its bottom at the zone-boundary point k = (1, 0, 0) too.", "Electrons, whose edge lies at Γ: 3.32 mₑ along b, 3.80 along c and 210 normal to the bc plane, with a harmonic mean of 5.27. Their band comes within 0.02 eV of that edge at the zone-boundary point k = (1, 0, 0), where the gap counts as direct. Their density-of-states mass, with all bands and valleys, is 6.18 mₑ. At the edge's own wavevector, the next band lies 0.57 eV higher. Among the states within 0.1 eV of the edge, that vertical distance falls to about 0.15 eV.", "The remaining notes are on the crystal's structure and ground state.", "Its volume ends 5% smaller than in the measured structure from which it began. The calculation leaves out thermal and zero-point expansion."], "on_the_method": {"known_error": "We have no test on crystals of molecules or on bands as narrow as its electrons' and holes', whose masses depend strongly on the functional, and whose real carriers often hop as small polarons."}}, "run_times": {"this_property": ["r²SCAN+rVV10 single point with band energies, 6 runs (62 atoms, 24 k-points): from 10 s (bands at 1 k-point) to 85 s (bands at 222 k-points) on 16 vCPUs (Intel Xeon), summing to 5.5 min.", "BoltzTraP2, band interpolation and Boltzmann transport (62 atoms, 8 bands, 471 irreducible k-points): 6 s on 4 vCPUs (AMD EPYC).", "Together these used 88 vCPU-minutes."]}}